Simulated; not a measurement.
{"formula": "ScTi5Fe6", "space_group": "Immm", "property": "relaxed structure and formation energy", "method": {"name": "r²SCAN", "program": "dft", "known_error": "On alloys and other crystals with few anions or none in our tests, it missed measured formation enthalpies by 0.05 eV per atom and volumes by 1.5% on average. Its competing phases and elements may have used any of our builds. Put on one zero, their energies agreed within 0.13 meV per atom in nine of ten, but about one magnetic run in fifty ended in another state."}, "notes": ["A learned potential took the relaxation's first steps, and DFT finished it. No distortion of lower symmetry was looked for, except any that an order of spins or orbitals brings, so the crystal may be unstable against one.", "The hull is built from a list of measured and predicted phases of these elements, in the same method. Most of those were relaxed by a learned potential and then loosely by DFT, which in a few left the potential's cell as it was.", "In our tests the cohesive energies of 22 transition metals missed by 0.4 eV per atom on average, and a compound carries its elements' errors in proportion.", "The states at the Fermi level are averaged over about 0.1 eV.", "A label such as Ti1 counts that element's sites, in the structure's order.", "The formation energy is relative to hcp Sc (ferromagnetic in r²SCAN, unlike the real metal; the moments lower that metal by about 40 meV per Sc atom), ω-Ti (lower in r²SCAN than its usual form) and ferromagnetic bcc Fe.", "Our list of phases has no other structure of this formula, so none was compared.", "r²SCAN puts the magnetic metals Cr, Fe and Co too low in energy beside many of their compounds, so one that has been made can seem unstable, most of all where that element is among its competing phases. In our tests, the formation energies of CoSb, Co₂P, Zr₂Co, HfCo₂, FeGe, FeSi and Cr₃Si lay about 0.1 to 0.2 eV per atom above measured ones, but those of Pt's alloys with Cr or Fe (CrPt₃, FePt, FePt₃ and Fe₃Pt) lay about as far below."], "values": {"formation_energy_eV_per_atom": -0.158, "energy_above_hull_meV_per_atom": 55, "cohesive_energy_eV_per_atom": 4.78, "band_gap_eV": 0.0, "states_at_fermi_level_per_eV_per_atom": 0.21, "unenhanced_sommerfeld_coefficient_mJ_per_K2_per_mol_of_atoms": 0.48, "density_g_per_cm3": 6.59, "volume_Å3_per_atom": 13.0, "magnetic_order": "none", "dimensions_of_bonding": 3, "is_polar": false, "nearest_neighbours_Å": {"Ti–Fe": 2.5, "Sc–Fe": 2.6}, "neighbours": {"Sc": "8 Fe (4 at 2.60 and 4 at 2.62 Å) and 6 Ti (2 at 2.96 and 4 at 2.98 Å)", "Ti1": "8 Fe (4 at 2.53 and 4 at 2.59 Å), 4 Ti at 2.96 Å and 2 Sc at 2.96 Å", "Ti2": "8 Fe (2 at 2.53 and 6 at 2.55 Å) and 6 Ti (2 at 2.95 and 4 at 2.96 Å)", "Ti3": "8 Fe (2 at 2.50, 4 at 2.58 and 2 at 2.61 Å), 4 Ti (2 at 2.95 and 2 at 2.96 Å) and 2 Sc at 2.98 Å", "Fe1": "6 Ti (4 at 2.53 and 2 at 2.61 Å), 2 Sc at 2.60 Å and 6 Fe (1 at 2.85, 4 at 2.99 and 1 at 3.08 Å)", "Fe2": "7 Ti at 2.50 to 2.59 Å, 1 Sc at 2.62 Å and 6 Fe at 2.90 to 3.02 Å"}, "lowest_mixture_of_other_formulas": [{"formula": "TiFe", "space_group": "Pm-3m", "share_of_atoms": 0.778, "formation_energy_eV_per_atom": -0.228, "structure_is_from": "the Materials Project"}, {"formula": "ScTiFe4", "space_group": "F-43m", "share_of_atoms": 0.167, "formation_energy_eV_per_atom": -0.215, "structure_is_by_analogy": true}, {"formula": "Sc", "share_of_atoms": 0.056}], "energy_above_that_mixture_meV_per_atom": 55}, "structure": {"cell": {"a": 4.188, "b": 5.929, "c": 12.562}, "sites": [["Sc", "2a", 0, 0, 0], ["Ti", "2d", 0.5, 0, 0.5], ["Ti", "4i", 0, 0, 0.3339], ["Ti", "4j", 0.5, 0, 0.1683], ["Fe", "4h", 0, 0.2405, 0.5], ["Fe", "8l", 0, 0.2546, 0.1702]], "relaxed_in": "r²SCAN", "before_relaxation": {"source": "a calculated one from the Alexandria database", "space_group": "Immm", "cell": {"a": 4.209, "b": 5.958, "c": 12.611}, "sites": [["Sc", "2a", 0, 0, 0], ["Ti", "2d", 0.5, 0, 0.5], ["Ti", "4i", 0, 0, 0.334], ["Ti", "4j", 0.5, 0, 0.1685], ["Fe", "4h", 0, 0.2404, 0.5], ["Fe", "8l", 0, 0.2546, 0.1703]]}}, "notes_on_the_results": {"notes": ["No lower state came from starting with parallel or opposed spins."]}, "run_times": {"relaxation_and_ground_state": ["The learned potential PET-OMat, first guess at the structure, which DFT may not use (12 atoms): 15 s on 4 vCPUs (AMD EPYC).", "r²SCAN single point, 11 runs (12 atoms): from 14 s (192 k-points, light settings) to 97 s (200 k-points, spin-polarised, light settings) on 4 vCPUs (AMD EPYC), summing to 7.3 min.", "r²SCAN single point, 6 runs (spin-polarised, light settings): from 12 s (12 atoms, 192 k-points) to 38 s (24 atoms, 96 k-points) on 16 vCPUs (AMD EPYC), summing to 2.5 min.", "r²SCAN relaxation, 3 runs (12 atoms): from 10 s (243 k-points, 5 steps) to 51 s (192 k-points, spin-polarised, 8 steps) on 16 vCPUs (AMD EPYC), summing to 1.8 min.", "r²SCAN single point (12 atoms, 200 k-points, spin-polarised, light settings): 51 s on 4 vCPUs (AMD EPYC).", "r²SCAN single point with band energies (12 atoms, 320 k-points, bands at 235 k-points): 17 s on 16 vCPUs (AMD EPYC).", "Together these used 1.8 vCPU-hours."]}}